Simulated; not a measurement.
{"formula": "Sr3V5O12", "space_group": "I4_1/acd", "property": "effective masses", "method": {"name": "r²SCAN+U without spin–orbit coupling or phonons, as the bare bands' conductivity masses, averaged over each edge's carriers at 300 K", "program": "The DFT code and BoltzTraP2 26.3.1"}, "notes": ["A carrier's mass is the harmonic mean over directions.", "The distance to the next band is the least at one k-point, among the states within 0.1 eV of the edge.", "A density-of-states mass is that of one band with both spins which would hold as many carriers.", "The moments are held in their order, which a real crystal may have lost at 300 K. Another order, even of nearly the same energy, can halve or double a heavy mass.", "These masses can depend strongly on the U, and with the same U two codes differed by a quarter in one of our tests. Real carriers in such a crystal may hop as small polarons, which are left out.", "Coordinates of k are in the reciprocal axes of the conventional cell.", "The remaining notes are on the crystal's structure and ground state.", "In our tests on oxides, the gap in r²SCAN with a U missed measured ones by 0.5 eV on average, and was about as often too wide as too narrow.", "r²SCAN+U can choose the wrong magnetic order, or give one to a crystal that really has none.", "With a U, an order of the d orbitals can distort a crystal far more than it really does."], "caution": "Some of these results are doubtful; see the notes after them.", "values": {"electron_mass_mₑ": 21, "electron_masses_by_direction_mₑ": {"in the ab plane": 19, "along c": 26}, "electron_density_of_states_mass_mₑ": 9.1, "effective_density_of_conduction_states_at_300_K_per_cm3": 6.9e+20, "conduction_bottom_at": "Γ", "distance_to_the_next_conduction_band_of_its_spin_eV": 0.0, "distance_to_the_conduction_bottom_of_the_other_spin_eV": 1.03, "hole_mass_mₑ": 10, "hole_masses_by_direction_mₑ": {"in the ab plane": 9.2, "along c": 12}, "hole_density_of_states_mass_mₑ": 8.1, "effective_density_of_valence_states_at_300_K_per_cm3": 5.8e+20, "valence_top_at": "near k = (0, 0, 0.56)", "distance_to_the_next_valence_band_of_its_spin_eV": 0.0, "distance_to_the_valence_top_of_the_other_spin_eV": "over 3"}, "structure": {"origin_choice": 2, "cell": {"a": 12.717, "c": 12.748}, "sites": [["Sr", "8b", 0, 0.25, 0.125], ["Sr", "16e", 0.1243, 0, 0.25], ["V", "8a", 0, 0.25, 0.375], ["V", "16c", 0, 0, 0], ["V", "16e", 0.3753, 0, 0.25], ["O", "32g", 0.0367, 0.0473, 0.6522], ["O", "32g", 0.0458, 0.1498, 0.9636], ["O", "32g", 0.148, 0.0356, 0.4581]], "relaxed_in": "r²SCAN+U (U = 1 eV on V)", "starting_structure": "a calculated one from the Alexandria database"}, "ground_state": {"method": "r²SCAN+U", "program": "dft", "energy_above_hull_meV_per_atom": 32, "magnetic_order": "ferromagnetic"}, "notes_on_the_results": {"notes": ["Two bands of one spin meet at the conduction bottom, to within 5 meV.", "The valence band comes within 0.02 eV of its top at Γ too.", "Holes, whose edge lies at a point near k = (0, 0, 0.56): 9.22 mₑ in the ab plane and 12.2 along c, with a harmonic mean of 10.0. Their band comes within 0.02 eV of that edge at Γ, where the gap counts as direct. Their density-of-states mass, that of one band with both spins which would hold as many carriers as all their valleys do, is 8.13 mₑ. At the edge's own wavevector, the next band of its spin lies 0.07 eV lower. Among the states within 0.1 eV of the edge, that vertical distance falls to zero. The other spin's edge lies about 3.08 eV lower.", "The gap of these bands, 0.42 eV, is well under HSE06's, 2.04, but HSE06 can overstate the gaps of such compounds, so either may be the nearer.", "The real crystal may be a metal, without these band edges.", "The remaining notes are on the crystal's structure and ground state.", "The crystal's structure is within 0.1 Å of space group Ia-3d.", "The crystal's relaxation began in space group Ia-3d with 80 atoms in the primitive cell, and didn't keep that symmetry."], "on_the_method": {"known_error": "We have no test on magnets or on bands as narrow as its electrons' and holes', whose masses depend strongly on the functional and the U, and whose real carriers often hop as small polarons."}}, "run_times": {"this_property": ["r²SCAN+U single point with band energies, 8 runs (80 atoms, 45 k-points, spin-polarised): from 41 s (bands at 1 k-point) to 7.8 min (bands at 160 k-points) on 16 vCPUs (AMD EPYC), summing to 41 min.", "BoltzTraP2, band interpolation and Boltzmann transport (80 atoms, 24 bands, 240 irreducible k-points): 5 s on 4 vCPUs (Intel Xeon).", "Together these used 11 vCPU-hours."]}}